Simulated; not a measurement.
{"formula": "RbAg2SbS4", "space_group": "P3_221", "property": "the gap and the moments in a hybrid functional", "method": {"name": "a hybrid functional, starting from the crystal as relaxed in r²SCAN+rVV10", "program": "dft", "settings": {"hybrid": "r2SCANh"}, "run_in": "r²SCANh", "as_run": ["The DFT code calculated the crystal as relaxed in r²SCAN+rVV10, with no atom moved, in r²SCANh, which has 10% exact exchange at every range, with the rest of exchange and correlation from r²SCAN."], "in_general": "Bands and any moments are made self-consistent in the hybrid from the ground state's magnetic order, with atoms held and without spin–orbit coupling. The less a crystal screens, the more exact exchange it needs. In our tests against 125 nonmagnetic solids' measured gaps, HSE06 was mostly nearer where PBE0 gave under 5 eV, which averaged 0.5 too wide. PBE0 was nearer above. Beyond 6.5 eV both fell short. The DFT code gives the levels and the moments, and our own scripts find the band edges among them."}, "notes": ["The DFT code calculated the crystal as relaxed in r²SCAN+rVV10, with no atom moved, in r²SCANh, which has 10% exact exchange at every range, with the rest of exchange and correlation from r²SCAN."], "structure": {"cell": {"a": 6.617, "c": 16.616}, "sites": [["Rb", "3a", 0.4462, 0, "2/3"], ["Ag", "6c", 0.0952, 0.3912, 0.5719], ["Sb", "3b", 0.2795, 0, "1/6"], ["S", "6c", 0.0189, 0.4969, 0.948], ["S", "6c", 0.0948, 0.7605, 0.5071]], "relaxed_in": "r²SCAN+rVV10", "starting_structure": "a measured one from the Crystallography Open Database"}, "values": {"band_gap_by_r²SCANh_in_eV": 1.67}, "notes_on_the_results": {"notes": ["Band gap (r²SCANh): 1.67 eV, indirect, from A to Γ. At their nearest, the two edges' k-points lie 0.19 Å⁻¹ apart. The least direct gap is 1.79 eV, at a point near k = (0, 0, 0.09). r²SCAN+rVV10's own gap is 1.03 eV, and its least direct gap is 1.15 eV. Here k is in the reciprocal axes of the conventional cell."]}, "run_times": {"this_calculation": ["r²SCANh single point with band energies (24 atoms, 36 k-points, bands at 4 k-points): 61 s on 32 vCPUs (AMD EPYC)."]}}